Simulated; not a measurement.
{"material": "amorphous Sb₄₅Se₅₅", "nominal_atomic_percent": {"Sb": 45.0, "Se": 55.0}, "how_its_cells_were_made": "A learned potential (a NEP) cooled 6 melts of about 100 atoms (starting temperature 1200 K) at 0.7 to 2.1 K/ps, under 0.3 GPa, and another, PET-MAD, annealed them. VASP, in r²SCAN+rVV10 without spin, then relaxed each glass's atoms and volume at 0 K. The melts were cooled under a load, which was chosen to bring six trial glasses near their measured densities. So fast a quench leaves more disorder than a real glass has, and the composition may really crystallise or unmix.", "cell": "Number 1 of 6. One cell's values scatter about the glass's.", "atoms_in_the_cell": {"Sb": 44, "Se": 54}, "structure": {"method": "A learned potential's quench, last relaxed in r²SCAN+rVV10 by our DFT code.", "cubic_cell_side_angstrom": 14.492, "positions_angstrom": {"Sb": [[6.29, 8.6, 1.84], [2.75, 0.92, 12.88], [6.94, 7.82, 13.63], [0.01, 1.68, 10.44], [1.48, 12.68, 1.98], [5.4, 6.51, 8.95], [10.64, 13.86, 11.18], [0.19, 12.06, 11.49], [12.04, 11.7, 2.33], [5.07, 0.38, 0.18], [3.16, 7.38, 6.43], [3.75, 5.58, 12.05], [10.04, 12.49, 7.55], [6.7, 6.03, 4.33], [5.57, 1.1, 4.15], [4.93, 11.49, 7.41], [5.13, 12.0, 13.96], [7.64, 2.13, 1.72], [11.55, 9.11, 5.2], [0.47, 5.54, 3.83], [9.79, 6.53, 8.67], [9.42, 3.39, 3.65], [3.36, 10.15, 10.94], [4.93, 3.93, 7.65], [6.44, 2.18, 11.63], [6.35, 13.69, 10.0], [0.3, 6.62, 6.48], [12.62, 1.35, 6.96], [3.53, 10.55, 4.21], [14.47, 8.13, 11.29], [7.19, 4.79, 0.68], [11.99, 0.79, 3.23], [2.03, 2.12, 6.12], [13.75, 3.64, 13.59], [10.32, 6.4, 12.79], [0.22, 12.33, 5.62], [7.81, 11.99, 4.57], [9.76, 1.3, 14.39], [12.11, 5.61, 3.31], [10.71, 3.02, 10.5], [10.95, 9.97, 11.26], [2.41, 4.08, 1.3], [7.95, 11.89, 0.06], [0.6, 7.74, 1.94]], "Se": [[12.18, 12.61, 4.87], [7.52, 1.43, 9.36], [3.44, 7.98, 3.9], [0.89, 9.92, 12.94], [2.41, 3.6, 8.31], [12.47, 7.81, 1.93], [1.15, 6.0, 14.43], [12.54, 13.72, 9.46], [3.65, 1.17, 2.32], [13.64, 13.16, 0.94], [9.9, 1.09, 4.81], [1.19, 14.16, 4.09], [9.94, 9.87, 7.19], [0.57, 0.31, 7.38], [5.27, 5.08, 2.37], [6.15, 5.02, 11.04], [13.93, 9.07, 6.29], [5.58, 10.06, 9.42], [11.0, 6.59, 5.5], [7.55, 3.85, 5.41], [13.18, 3.23, 8.72], [6.12, 10.09, 5.48], [12.87, 1.38, 12.46], [9.07, 3.27, 12.7], [2.03, 12.99, 13.28], [13.29, 2.78, 4.92], [8.67, 6.22, 2.34], [11.85, 8.49, 13.2], [7.52, 7.19, 7.57], [7.9, 10.08, 12.69], [4.29, 10.27, 1.27], [7.6, 13.33, 6.84], [5.93, 13.16, 3.25], [2.2, 8.07, 9.8], [4.37, 7.81, 13.25], [2.06, 12.0, 9.64], [8.96, 12.19, 9.9], [4.07, 4.99, 5.43], [8.27, 10.23, 2.07], [4.21, 0.96, 10.58], [13.23, 9.91, 9.83], [0.76, 2.17, 0.7], [9.11, 4.05, 8.72], [7.2, 14.05, 12.46], [11.44, 12.0, 12.83], [2.65, 10.29, 6.73], [8.79, 7.37, 10.92], [4.15, 0.61, 6.36], [11.95, 5.27, 11.11], [0.87, 3.92, 11.57], [0.69, 10.64, 3.5], [4.3, 3.77, 13.87], [10.17, 13.41, 2.03], [11.48, 2.68, 1.32]]}}, "density": {"method": "The volume that VASP's r²SCAN+rVV10 gave after the learned potential's quench.", "known_error": "It was about 4% under the measured density in 32 chalcogenide glasses and films.", "g_per_cm3": 5.25}, "thermal_conductivity": {"method": "Calculated by the harmonic theory of Allen and Feldman, in r²SCAN+rVV10 without spin, by our plane-wave PAW DFT code. That relaxed the cell's atoms again at its volume, to 0.003 eV/Å, and found its force constants by perturbation theory, at 300 eV and Γ. They were interpolated to 4×4×4 wavevectors, with the long-ranged forces of the Born charges. A mode's diffusivity sums its couplings to the others by the heat flux, and we gave that sum's delta function a Gaussian's standard deviation of 0.33 meV, which is four spacings of the lower half of the modes. The modes have Bose–Einstein statistics, and the structure is frozen at every temperature. Anharmonicity, the long free paths of sound waves, any electrons' heat and a film's interfaces are left out.", "known_error": "It usually reads low, and it failed its check on changes. For about 35 chalcogenide glasses and films at room temperature, it gave a median of about 0.75 of the measured value, and 0.6 to 1.15 for eight in ten. Most bulk selenides read about 0.7, as did Ge₂Sb₂Te₅, the best-measured film, while one laboratory's films and two Te-rich glasses mostly read high. It followed the changes among bulk Ge–Ga–Se glasses, but among like tellurides it did worse than assuming none. Other temperatures are unchecked, and many such glasses soften or crystallise below 600 K.", "cautions": ["Some of these results are doubtful; see the notes after them."], "at_300_k_w_per_m_k": 0.171, "along_x_y_and_z_at_300_k_w_per_m_k": [0.18, 0.165, 0.169], "by_temperature_w_per_m_k": {"100 K": 0.152, "150 K": 0.163, "200 K": 0.168, "250 K": 0.17, "300 K": 0.171, "400 K": 0.173, "500 K": 0.173, "600 K": 0.174}, "notes_on_the_results": {"cautions": ["In this cell, some interpolated modes away from Γ are imaginary, and are left out."]}}, "dielectric_response": {"method": "Perturbation theory in r²SCAN+rVV10 by our DFT code, on one shifted k-point, with the ions' part from the harmonic modes at Γ. One soft mode can dominate that part in a cell.", "known_error": "These weren't checked against measurements, and defect levels in a quenched cell's gap can inflate them. In 99 chalcogenide cells the electronic constant was a median 6% above that of a method in VASP, and the static one 9%.", "electronic_dielectric_constant": 11.4, "static_dielectric_constant": 28.3, "mean_born_charges_e": {"Sb": 2.73, "Se": -2.22}}, "notes_on_the_results": {"remarks": ["1 of the 6 melts showed Bragg peaks at first, and ended amorphous only when cooled again, faster."]}, "run_times": ["r²SCAN+rVV10 relaxation, perturbation theory with a field and Allen–Feldman sums in our DFT code (98 atoms): 1,101 s on 16 vCPUs (AMD EPYC)."]}